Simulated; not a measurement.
{"material": "amorphous SiO₂/largely crystalline HfO₂ with an oxide layer of 50% Sn and 50% Ti, at 10.9×10¹⁴ cations/cm²", "family": "thinner and thicker dipole layers between amorphous silica and largely crystalline hafnia", "design": {"dopant": "Ti", "codopant": "Sn", "share": 50, "cations": 12}, "added_cations_1e14_per_cm2": {"Sn": 5.44, "Ti": 5.44}, "method": "Learned potentials made this structure. NEP89 quenched the two films, and PET-MAD relaxed them, and then, with every mass set to 25 u, melted the middle of the stack at 5000 K, held it at 3200 K for 4.5 ps, cooled it to 1400 K in 9 ps and then to 100 K, and relaxed it. r²SCAN at 500 eV (PAW, Γ point, dipole correction) then relaxed it for up to 12 steps, towards 0.12 eV/Å. Atoms tagged 0 stayed where the potentials put them, and those tagged 2 moved as one body. The undoped stacks' and crystalline oxides' values were calculated beforehand in the DFT code, with the same PAW files. A threshold shift is the vacuum step of a blank, which is the same stack with a layer of HfO₂, less this stack's. The blank's layer has as many cations as this one. What HSE06 adds to the blank is taken from a blank with eight. No cell was tested for whether bonds still join the silica to the hafnia.", "check_against_measurements": "At this dose the method failed its check. With La, Al and Y, mean shifts from the blank were 0.37 V off, where predicting no shift gives 0.29, though the three came out in the measured order. From the stack with no layer, which wasn't the check's zero, they were 0.20 V off. The measured values were interpolated or scaled from other doses, and the other elements and quantities are unchecked at this one. No measured shift was compared for Sn. Measured with Ti alone, in other stacks: about +0.25 V for 1 nm of its oxide (Maeng et al., Applied Physics Letters 96, 082905, 2010).", "limits": "There is no silicon channel, gate metal or fixed charge, and the layer was put at the interface by hand. The potentials have no explicit long-range electrostatics. PET-MAD's energies favour large dipoles more than r²SCAN's do, so it probably exaggerates differences between layers. The slab's free faces can set its gap. The melt's height is fixed by an assumed volume for each oxide, which the added thickness mostly repeats.", "note": "This is one small glass. Its step scatters from glass to glass by 0.6 to 1.2 V, depending on the layer, so only the mean of many is a prediction. A state's shares are as the DFT code divides it among the atoms, and another division would give other shares.", "zero_of_the_shifts": "The blank only adds HfO₂ to HfO₂, which should shift nothing, yet its vacuum step lies 0.41 ± 0.05 V from that of the stack with no layer, for an unknown cause. So the zero of these shifts is unsure by about that much, and those from the blank were mostly more negative than the measured ones. This layer's mean shift is negative from the blank and positive from the stack with no layer, so the calculation doesn't show which way it moves a threshold.", "threshold_shift_of_all_cells_V": {"mean": -0.137, "standard_error": 0.065, "cells": 120, "mean_from_the_stack_with_no_layer": 0.294}, "r2SCAN": {"vacuum_step_hafnia_less_silica_eV": -0.851, "slab_gap_eV": 2.606, "highest_filled_state_shares": {"O": 0.95, "Si": 0.0, "Hf": 0.04, "Ti": 0.0, "Sn": 0.01}, "lowest_empty_state_shares": {"O": 0.51, "Si": 0.02, "Hf": 0.01, "Ti": 0.16, "Sn": 0.3}, "threshold_shift_V": -0.618, "largest_force_left_eV_per_angstrom": 0.116, "dopants": {"Sn": {"effective_coordination_number": 4.86, "oxygen_bond_angstrom": 2.014, "share_of_its_oxygens_on_Si": 0.38, "share_of_its_oxygens_on_Hf": 0.33}, "Ti": {"effective_coordination_number": 4.12, "oxygen_bond_angstrom": 1.844, "share_of_its_oxygens_on_Si": 0.25, "share_of_its_oxygens_on_Hf": 0.5}}, "Si_O_Si_bridges": 40, "oxygens_on_one_Si": 16, "O_O_bonds": 0}, "structure_from_the_learned_potentials": {"cell_angstrom": [10.5, 10.5, 31.0], "elements": "O O Si O O O O O O O Si O O O Si Si O O Si Si O O Si Si O O Si O Si Si O Si Si Si Si Si O Si Si O Si O Si O O O O O Si O O O O O O Si O O O O O O O Si O O Si O O O O O O Hf Hf Hf O O O Hf O O O O O Hf O O O Hf Hf Hf O O O Hf O O O O O Hf O O O O O O O Hf O O O O Hf O Hf O O Hf Hf O O O Hf O O O O O Hf O Hf Hf Hf Hf O Hf O O O Hf O Hf O O O Ti O O Ti O O O O Ti Sn O Sn O O Sn O O O Ti O O O O Sn O Sn O Sn Ti Ti O O O", "tags": "101000101101001011110110100000111000111111111010111100001000001000010111221122212111221111121222212112122121221211111212211122222221111211122221111111111111111111111111111111111111", "positions_angstrom": [[8.48, 8.608, 10.414], [10.096, 2.97, 6.412], [1.261, 10.103, 11.536], [10.276, 7.886, 8.535], [8.275, 9.634, 7.892], [0.673, 5.413, 7.654], [8.113, 4.411, 10.788], [6.567, 9.819, 5.747], [1.236, 6.248, 10.079], [0.716, 10.119, 10.007], [7.968, 6.648, 6.761], [0.467, 3.515, 17.364], [10.433, 0.871, 7.956], [6.603, 4.826, 8.753], [4.01, 7.117, 13.606], [10.237, 1.318, 6.402], [0.73, 10.156, 15.024], [9.127, 2.035, 11.045], [8.34, 1.363, 12.306], [1.47, 5.005, 11.102], [8.426, 7.992, 5.905], [3.9, 1.89, 11.461], [5.615, 4.555, 13.029], [3.906, 7.888, 8.311], [4.654, 2.057, 19.88], [9.047, 0.356, 5.778], [1.273, 0.52, 8.788], [5.052, 3.951, 6.931], [8.095, 9.594, 6.279], [8.754, 8.41, 8.844], [5.201, 3.073, 13.566], [4.018, 8.86, 11.252], [3.222, 2.592, 10.154], [2.573, 0.771, 6.248], [4.541, 2.48, 7.382], [5.128, 10.182, 6.412], [5.21, 9.708, 12.014], [6.013, 9.181, 13.356], [7.901, 7.553, 11.501], [9.018, 6.683, 12.267], [6.726, 5.086, 10.365], [3.809, 7.477, 12.034], [7.988, 8.435, 16.343], [2.73, 4.092, 10.578], [1.986, 5.121, 15.605], [2.347, 10.496, 7.683], [1.808, 0.27, 21.475], [4.578, 6.407, 8.162], [9.382, 3.507, 10.418], [0.185, 4.052, 11.164], [5.582, 4.507, 11.379], [7.241, 8.303, 12.8], [7.896, 7.128, 8.33], [5.435, 1.147, 7.094], [3.135, 2.264, 6.586], [9.962, 4.317, 7.374], [7.33, 5.824, 19.82], [4.354, 2.448, 8.989], [2.32, 7.533, 8.072], [6.473, 6.124, 6.404], [8.878, 5.3, 6.651], [1.109, 0.936, 5.567], [4.287, 8.52, 9.731], [0.96, 6.769, 8.548], [9.624, 3.639, 8.821], [4.681, 8.892, 7.297], [5.628, 5.337, 7.554], [1.924, 1.808, 9.556], [3.78, 10.468, 5.488], [4.529, 5.6, 13.655], [9.241, 1.853, 16.45], [2.842, 9.906, 11.361], [5.748, 5.602, 23.501], [7.003, 2.1, 25.083], [0.632, 5.439, 21.444], [6.02, 2.116, 21.389], [8.471, 5.604, 23.688], [5.748, 2.101, 23.501], [5.711, 0.351, 25.458], [3.39, 0.35, 20.107], [5.709, 7.357, 25.457], [9.462, 0.129, 18.674], [7.528, 2.0, 19.908], [6.328, 0.071, 14.094], [0.456, 3.853, 25.449], [9.587, 7.352, 23.976], [4.489, 0.332, 21.849], [10.01, 7.307, 21.939], [7.068, 0.363, 21.708], [0.256, 1.51, 18.048], [0.717, 2.071, 21.316], [7.005, 9.099, 25.083], [5.166, 9.649, 19.69], [3.223, 2.103, 23.697], [5.751, 9.097, 23.499], [9.585, 3.852, 23.975], [0.457, 0.352, 25.45], [8.59, 9.636, 15.306], [8.473, 9.101, 23.689], [4.549, 3.819, 21.808], [6.777, 9.281, 17.006], [4.335, 7.355, 23.987], [2.575, 8.976, 19.858], [8.152, 7.35, 25.506], [2.897, 3.852, 25.509], [7.19, 7.341, 21.791], [5.709, 3.855, 25.458], [1.894, 3.839, 21.273], [8.15, 3.852, 25.501], [1.748, 9.101, 25.082], [9.811, 3.794, 21.846], [0.455, 7.352, 25.45], [7.491, 7.199, 15.452], [6.751, 1.468, 11.884], [5.863, 5.724, 21.345], [10.378, 8.532, 19.896], [8.468, 3.974, 19.986], [0.499, 5.596, 23.493], [7.755, 9.12, 20.077], [1.749, 5.6, 25.081], [7.004, 5.602, 25.082], [2.04, 1.922, 19.524], [9.14, 8.023, 17.367], [7.034, 3.924, 21.444], [9.586, 0.353, 23.977], [3.22, 9.105, 23.697], [2.896, 0.353, 25.512], [3.221, 5.604, 23.695], [0.496, 2.1, 23.495], [8.152, 0.351, 25.504], [4.337, 0.353, 23.988], [10.02, 2.443, 19.74], [0.355, 8.838, 17.988], [1.14, 8.771, 21.406], [6.079, 9.06, 21.457], [4.337, 3.855, 23.986], [9.738, 0.51, 21.693], [3.006, 6.993, 19.165], [4.689, 7.449, 21.83], [0.498, 9.098, 23.495], [8.469, 2.101, 23.688], [1.75, 2.102, 25.081], [2.895, 7.352, 25.51], [3.486, 3.723, 19.955], [1.604, 7.375, 17.83], [6.771, 6.669, 10.764], [8.341, 4.126, 17.905], [1.266, 6.183, 14.313], [2.305, 4.982, 18.683], [3.892, 0.88, 14.301], [5.131, 1.465, 12.706], [10.229, 7.351, 14.522], [9.639, 4.829, 15.072], [1.978, 6.896, 21.068], [0.694, 8.813, 12.296], [2.219, 4.112, 17.044], [1.906, 1.009, 14.304], [7.061, 4.923, 13.586], [8.488, 6.128, 14.13], [3.848, 3.314, 17.494], [4.099, 0.186, 17.49], [9.988, 9.25, 13.781], [8.47, 2.06, 13.788], [1.582, 5.513, 12.661], [4.442, 5.532, 19.864], [8.478, 0.422, 20.301], [5.051, 8.211, 14.217], [2.614, 7.362, 14.382], [1.144, 0.962, 12.472], [4.42, 7.697, 17.921], [8.65, 7.307, 20.338], [6.262, 1.919, 16.256], [4.296, 1.748, 16.263], [1.369, 10.486, 17.647], [7.718, 1.026, 15.312], [5.18, 9.276, 17.904], [9.334, 3.737, 16.544], [2.262, 2.236, 15.846], [8.909, 10.364, 12.534], [9.859, 5.618, 19.927]]}, "structure_after_r2SCAN": {"cell_angstrom": [10.5, 10.5, 31.0], "elements": "O O Si O O O O O O O Si O O O Si Si O O Si Si O O Si Si O O Si O Si Si O Si Si Si Si Si O Si Si O Si O Si O O O O O Si O O O O O O Si O O O O O O O Si O O Si O O O O O O Hf Hf Hf O O O Hf O O O O O Hf O O O Hf Hf Hf O O O Hf O O O O O Hf O O O O O O O Hf O O O O Hf O Hf O O Hf Hf O O O Hf O O O O O Hf O Hf Hf Hf Hf O Hf O O O Hf O Hf O O O Ti O O Ti O O O O Ti Sn O Sn O O Sn O O O Ti O O O O Sn O Sn O Sn Ti Ti O O O", "tags": "101000101101001011110110100000111000111111111010111100001000001000010111221122212111221111121222212112122121221211111212211122222221111211122221111111111111111111111111111111111111", "positions_angstrom": [[8.474, 8.598, 10.409], [10.096, 2.97, 6.412], [1.288, 10.006, 11.512], [10.276, 7.886, 8.535], [8.275, 9.634, 7.892], [0.673, 5.413, 7.654], [8.095, 4.34, 10.784], [6.567, 9.819, 5.747], [1.24, 6.235, 10.068], [0.831, 10.029, 9.964], [7.968, 6.648, 6.761], [0.53, 3.307, 17.11], [10.433, 0.871, 7.956], [6.603, 4.826, 8.753], [4.069, 7.028, 13.599], [10.237, 1.318, 6.402], [0.816, 10.055, 14.905], [9.163, 1.996, 11.022], [8.356, 1.328, 12.274], [1.476, 4.983, 11.072], [8.426, 7.992, 5.905], [3.882, 1.829, 11.437], [5.651, 4.468, 13.028], [3.906, 7.888, 8.311], [4.7, 1.785, 19.608], [9.047, 0.356, 5.778], [1.273, 0.52, 8.788], [5.052, 3.951, 6.931], [8.095, 9.594, 6.279], [8.754, 8.41, 8.844], [5.228, 2.98, 13.546], [4.06, 8.768, 11.278], [3.219, 2.568, 10.148], [2.573, 0.771, 6.248], [4.541, 2.48, 7.382], [5.128, 10.182, 6.412], [5.297, 9.601, 11.962], [6.075, 9.089, 13.32], [7.941, 7.496, 11.468], [9.066, 6.59, 12.17], [6.722, 5.044, 10.369], [3.926, 7.35, 12.008], [8.043, 8.266, 16.254], [2.733, 4.071, 10.552], [2.092, 5.005, 15.46], [2.347, 10.496, 7.683], [1.818, 0.023, 21.205], [4.578, 6.407, 8.162], [9.389, 3.477, 10.413], [0.182, 4.041, 11.162], [5.575, 4.465, 11.377], [7.329, 8.219, 12.806], [7.896, 7.128, 8.33], [5.435, 1.147, 7.094], [3.135, 2.264, 6.586], [9.962, 4.317, 7.374], [7.363, 5.548, 19.557], [4.354, 2.448, 8.989], [2.32, 7.533, 8.072], [6.473, 6.124, 6.404], [8.878, 5.3, 6.651], [1.109, 0.936, 5.567], [4.242, 8.54, 9.727], [0.96, 6.769, 8.548], [9.624, 3.639, 8.821], [4.681, 8.892, 7.297], [5.628, 5.337, 7.554], [1.906, 1.809, 9.554], [3.78, 10.468, 5.488], [4.593, 5.516, 13.693], [9.331, 1.657, 16.27], [2.875, 9.778, 11.552], [5.762, 5.335, 23.226], [7.017, 1.833, 24.807], [0.664, 5.183, 21.173], [6.052, 1.841, 21.118], [8.486, 5.337, 23.412], [5.763, 1.834, 23.225], [5.725, 0.084, 25.182], [3.4, 0.102, 19.839], [5.724, 7.09, 25.181], [9.496, -0.083, 18.418], [7.586, 1.738, 19.652], [6.394, -0.015, 14.03], [0.47, 3.586, 25.173], [9.602, 7.085, 23.7], [4.506, 0.069, 21.575], [10.023, 7.038, 21.664], [7.082, 0.086, 21.436], [0.297, 1.303, 17.83], [0.754, 1.834, 21.066], [7.019, 8.832, 24.807], [5.174, 9.384, 19.423], [3.238, 1.836, 23.421], [5.766, 8.83, 23.223], [9.6, 3.585, 23.699], [0.471, 0.085, 25.174], [8.656, 9.495, 15.254], [8.487, 8.834, 23.413], [4.582, 3.548, 21.533], [6.825, 9.122, 16.877], [4.35, 7.088, 23.711], [2.591, 8.719, 19.604], [8.167, 7.083, 25.23], [2.912, 3.585, 25.233], [7.22, 7.075, 21.506], [5.724, 3.588, 25.182], [1.922, 3.588, 21.049], [8.165, 3.585, 25.225], [1.762, 8.834, 24.807], [9.82, 3.554, 21.572], [0.47, 7.085, 25.174], [7.536, 7.049, 15.344], [6.772, 1.414, 11.814], [5.896, 5.453, 21.072], [10.408, 8.321, 19.675], [8.502, 3.712, 19.745], [0.513, 5.329, 23.217], [7.772, 8.844, 19.804], [1.764, 5.333, 24.806], [7.019, 5.335, 24.806], [2.094, 1.708, 19.294], [9.179, 7.802, 17.268], [7.061, 3.657, 21.18], [9.6, 0.086, 23.701], [3.235, 8.838, 23.421], [2.911, 0.086, 25.236], [3.236, 5.337, 23.42], [0.51, 1.833, 23.219], [8.166, 0.084, 25.228], [4.351, 0.086, 23.712], [10.094, 2.265, 19.477], [0.446, 8.628, 17.797], [1.177, 8.516, 21.169], [6.095, 8.782, 21.184], [4.352, 3.588, 23.71], [9.751, 0.271, 21.415], [3.057, 6.749, 18.936], [4.707, 7.191, 21.533], [0.512, 8.83, 23.219], [8.483, 1.834, 23.413], [1.764, 1.835, 24.805], [2.91, 7.085, 25.234], [3.518, 3.46, 19.713], [1.656, 7.144, 17.586], [6.782, 6.629, 10.757], [8.406, 3.92, 17.63], [1.305, 6.123, 14.269], [2.282, 4.768, 18.512], [3.988, 0.711, 14.185], [5.163, 1.393, 12.645], [10.271, 7.284, 14.452], [9.79, 4.741, 14.884], [2.006, 6.643, 20.827], [0.635, 8.716, 12.194], [2.264, 3.944, 16.866], [2.014, 0.876, 14.165], [7.12, 4.809, 13.536], [8.563, 6.019, 14.028], [3.897, 3.148, 17.384], [4.108, -0.022, 17.256], [10.009, 9.172, 13.719], [8.434, 2.028, 13.757], [1.644, 5.477, 12.619], [4.479, 5.272, 19.594], [8.494, 0.134, 20.046], [5.105, 8.142, 14.192], [2.658, 7.311, 14.331], [1.139, 0.895, 12.393], [4.45, 7.432, 17.658], [8.685, 7.046, 20.044], [6.326, 1.798, 16.195], [4.378, 1.608, 16.165], [1.452, 10.287, 17.5], [7.76, 0.88, 15.252], [5.166, 9.033, 17.646], [9.412, 3.562, 16.29], [2.391, 2.14, 15.652], [8.921, 10.337, 12.526], [9.892, 5.374, 19.646]]}, "run_times": ["melt and quench of 2 cells with the learned potential PET-MAD, 64 runs (180 atoms): 2,502 to 6,397 s each on 4 vCPUs (AMD EPYC, Intel Xeon).", "r²SCAN relaxation, 127 runs (180 atoms): 124 to 801 s each on 16 vCPUs (AMD EPYC, Intel Xeon).", "HSE06 single point, 4 runs (180 atoms): 538 to 1,555 s each on 16 vCPUs (AMD EPYC, Intel Xeon)."]}